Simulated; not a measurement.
{"material": "amorphous Ge₃₇Sb₅Se₅₈", "nominal_atomic_percent": {"Ge": 37.0, "Sb": 5.0, "Se": 58.0}, "how_its_cells_were_made": "A learned potential (a NEP) cooled 6 melts of about 100 atoms (starting temperature 1200 K) at 0.7 K/ps, under 0.3 GPa, and another, PET-MAD, annealed them. VASP, in r²SCAN+rVV10 without spin, then relaxed each glass's atoms and volume at 0 K. The melts were cooled under a load, which was chosen to bring six trial glasses near their measured densities. So fast a quench leaves more disorder than a real glass has, and the composition may really crystallise or unmix.", "cell": "Number 5 of 6. One cell's values scatter about the glass's.", "atoms_in_the_cell": {"Ge": 37, "Sb": 4, "Se": 58}, "structure": {"method": "A learned potential's quench, last relaxed in r²SCAN+rVV10 by our DFT code.", "cubic_cell_side_angstrom": 14.107, "positions_angstrom": {"Ge": [[10.76, 0.55, 2.15], [6.73, 7.67, 5.97], [4.03, 12.83, 2.57], [1.18, 3.8, 7.3], [10.15, 12.56, 8.99], [4.7, 2.15, 3.42], [7.22, 0.12, 5.29], [0.48, 12.98, 12.02], [12.83, 9.29, 8.88], [12.16, 11.34, 0.39], [13.48, 0.88, 5.76], [0.09, 14.0, 9.17], [13.37, 6.02, 0.87], [5.87, 9.73, 8.04], [13.14, 4.35, 12.19], [11.3, 3.29, 3.84], [8.78, 2.93, 13.75], [1.8, 10.21, 10.38], [12.26, 6.18, 7.05], [4.4, 3.77, 9.16], [8.32, 7.84, 11.74], [12.01, 12.1, 4.08], [3.07, 0.77, 6.33], [5.34, 7.53, 3.91], [3.8, 12.42, 12.57], [10.37, 0.13, 12.72], [4.7, 1.65, 13.52], [9.57, 0.32, 4.54], [4.73, 12.85, 6.45], [5.09, 9.19, 11.57], [10.96, 10.36, 12.35], [9.39, 6.07, 4.28], [3.02, 9.39, 3.05], [10.69, 6.79, 10.04], [2.21, 4.69, 0.76], [0.37, 11.3, 2.09], [11.99, 2.19, 7.34]], "Sb": [[5.58, 5.54, 2.07], [2.38, 2.1, 11.56], [9.82, 7.04, 0.82], [6.96, 1.91, 10.2]], "Se": [[3.22, 8.32, 10.47], [13.21, 10.17, 4.01], [12.79, 7.7, 10.65], [9.2, 4.23, 2.82], [3.09, 7.69, 4.7], [0.73, 6.12, 13.12], [9.66, 5.87, 11.98], [5.74, 13.76, 12.54], [11.59, 8.47, 7.02], [6.48, 3.12, 12.51], [8.76, 0.46, 0.38], [0.47, 6.08, 7.4], [5.36, 7.43, 7.92], [0.92, 13.4, 6.76], [10.47, 12.12, 2.19], [9.49, 12.34, 11.56], [3.19, 4.54, 11.07], [1.46, 9.2, 1.32], [5.36, 9.46, 2.53], [6.49, 10.58, 10.2], [10.18, 2.27, 11.74], [3.47, 4.44, 7.1], [10.52, 12.62, 5.84], [9.94, 2.36, 5.9], [11.8, 5.74, 4.69], [8.89, 9.3, 13.61], [6.92, 13.31, 7.49], [2.48, 11.51, 4.02], [5.95, 1.41, 1.61], [4.45, 10.35, 13.51], [11.64, 0.56, 9.17], [10.97, 4.91, 8.59], [0.36, 10.44, 12.22], [3.74, 4.28, 3.4], [13.33, 14.06, 3.52], [6.71, 4.28, 9.08], [3.81, 6.63, 0.61], [6.13, 7.13, 12.13], [6.04, 2.2, 5.37], [5.92, 12.45, 4.3], [4.55, 1.4, 9.29], [9.08, 8.5, 9.6], [3.93, 10.73, 7.15], [12.14, 8.07, 1.04], [0.57, 2.49, 9.22], [12.37, 11.56, 9.27], [8.24, 5.86, 6.3], [11.84, 4.3, 0.31], [2.86, 0.65, 3.74], [7.63, 9.84, 6.45], [12.52, 13.66, 13.72], [8.91, 8.07, 3.16], [0.58, 2.94, 5.17], [2.96, 12.32, 10.3], [0.96, 9.63, 8.21], [0.31, 2.38, 13.0], [0.67, 5.51, 2.62], [2.14, 13.39, 13.93]]}}, "density": {"method": "The volume that VASP's r²SCAN+rVV10 gave after the learned potential's quench.", "known_error": "It was about 4% under the measured density in 32 chalcogenide glasses and films.", "g_per_cm3": 4.59}, "thermal_conductivity": {"method": "Calculated by the harmonic theory of Allen and Feldman, in r²SCAN+rVV10 without spin, by our plane-wave PAW DFT code. That relaxed the cell's atoms again at its volume, to 0.003 eV/Å, and found its force constants by perturbation theory, at 300 eV and Γ. They were interpolated to 4×4×4 wavevectors, with the long-ranged forces of the Born charges. A mode's diffusivity sums its couplings to the others by the heat flux, and we gave that sum's delta function a Gaussian's standard deviation of 0.41 meV, which is four spacings of the lower half of the modes. The modes have Bose–Einstein statistics, and the structure is frozen at every temperature. Anharmonicity, the long free paths of sound waves, any electrons' heat and a film's interfaces are left out.", "known_error": "It usually reads low, and it failed its check on changes. For about 35 chalcogenide glasses and films at room temperature, it gave a median of about 0.75 of the measured value, and 0.6 to 1.15 for eight in ten. Most bulk selenides read about 0.7, as did Ge₂Sb₂Te₅, the best-measured film, while one laboratory's films and two Te-rich glasses mostly read high. It followed the changes among bulk Ge–Ga–Se glasses, but among like tellurides it did worse than assuming none. Other temperatures are unchecked, and many such glasses soften or crystallise below 600 K.", "at_300_k_w_per_m_k": 0.165, "along_x_y_and_z_at_300_k_w_per_m_k": [0.182, 0.151, 0.161], "by_temperature_w_per_m_k": {"100 K": 0.147, "150 K": 0.157, "200 K": 0.161, "250 K": 0.163, "300 K": 0.165, "400 K": 0.166, "500 K": 0.167, "600 K": 0.167}}, "dielectric_response": {"method": "Perturbation theory in r²SCAN+rVV10 by our DFT code, on one shifted k-point, with the ions' part from the harmonic modes at Γ. One soft mode can dominate that part in a cell.", "known_error": "These weren't checked against measurements, and defect levels in a quenched cell's gap can inflate them. In 99 chalcogenide cells the electronic constant was a median 6% above that of a method in VASP, and the static one 9%. In this cell, the program warned that the k-points may be too few for this response.", "electronic_dielectric_constant": 8.69, "static_dielectric_constant": 15.3, "mean_born_charges_e": {"Ge": 2.19, "Sb": 2.61, "Se": -1.58}}, "run_times": ["r²SCAN+rVV10 relaxation, perturbation theory with a field and Allen–Feldman sums in our DFT code (99 atoms): 1,255 s on 16 vCPUs (AMD EPYC)."]}